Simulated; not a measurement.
{"formula": "Sr3Ir4Zn2", "space_group": "C2/m", "property": "electric field gradients and quadrupole couplings", "method": {"name": "r²SCAN", "program": "dft", "known_error": "These runs use's own PAW data, which differ from the ground state's."}, "notes": ["The gradients are for atoms at rest. Vzz is the tensor's principal value of largest size. A coupling is the size of eQVzz/h, for the isotope's tabulated quadrupole moment Q (Stone, IAEA, INDC(NDS)-0833, 2021). A site's number counts its element's sites in the structure's order.", "Spin–orbit coupling is left out, which can move the gradients at and beside Ir. In our tests it moved some heavy elements' by next to nothing, and Bi's in Bi₂Se₃ by over half."], "caution": "Some of these results are doubtful; see the notes after them.", "values": {"sites": {"Sr1": {"Vzz_1e21_V_per_m2": -15.1, "asymmetry": 0.79, "isotope": "87Sr", "quadrupole_coupling_size_MHz": 111, "highest_NQR_line_MHz": 17.6}, "Sr2": {"Vzz_1e21_V_per_m2": 8.03, "asymmetry": 0.38, "isotope": "87Sr", "quadrupole_coupling_size_MHz": 59.2, "highest_NQR_line_MHz": 9.75}, "Ir1": {"Vzz_1e21_V_per_m2": 10.2, "asymmetry": 0.07, "Vzz_axis": "at 63° to its shortest bond (to Ir)", "isotope": "191Ir", "quadrupole_coupling_size_MHz": 200, "highest_NQR_line_MHz": 100}, "Ir2": {"Vzz_1e21_V_per_m2": -8.92, "asymmetry": 0.75, "Vzz_axis": "towards a neighbouring Ir", "isotope": "191Ir", "quadrupole_coupling_size_MHz": 176, "highest_NQR_line_MHz": 95.9}, "Zn": {"Vzz_1e21_V_per_m2": 8.68, "asymmetry": 0.57, "isotope": "67Zn", "quadrupole_coupling_size_MHz": 25.6, "highest_NQR_line_MHz": 7.28}}}, "structure": {"cell": {"a": 11.182, "b": 4.287, "c": 9.972, "beta": 121.2}, "sites": [["Sr", "2a", 0, 0, 0], ["Sr", "4i", 0.1008, 0, 0.3899], ["Ir", "4i", 0.2985, 0, 0.079], ["Ir", "4i", 0.3909, 0, 0.3724], ["Zn", "4i", 0.2284, 0, 0.7808]], "relaxed_in": "r²SCAN", "starting_structure": "a calculated one from the Alexandria database"}, "ground_state": {"method": "r²SCAN", "program": "dft", "energy_above_hull_meV_per_atom": 58, "magnetic_order": "none"}, "notes_on_the_results": {"notes": ["By Löwdin's projections in the DFT code, Ir1's d orbitals hold 8.09 electrons, and dxy + dx²−y² − (dxz + dyz)/2 − dz² is −0.12, with z along the axis of Vzz; Ir2's d orbitals hold 8.13 electrons, and dxy + dx²−y² − (dxz + dyz)/2 − dz² is +0.27, with z along the axis of Vzz. These counts move charge from anions to cations, so they compare only between sites with like neighbours, and to about 0.03 electron. A positive imbalance makes Vzz more positive, but uneven p orbitals, which aren't counted, often outweigh it.", "The gradient at Ir1 and Ir2 is less sure than the known error says.", "At Sr1, Sr2 and Zn, a coarser mesh of k-points may change the gradient by up to a quarter, or by 0.04 × 10²¹ V/m² where it is small.", "The remaining notes are on the crystal's structure and ground state.", "Another structure of this formula, one from OQMD in space group C2/m too but with its atoms arranged differently, lies 58 meV per atom below the crystal."]}, "run_times": {"this_property": ["r²SCAN single point with electric field gradients (9 atoms, 2,100 k-points): 71 s on 16 vCPUs (Intel Xeon).", "r²SCAN single point with electric field gradients on a coarser k-mesh as a check (9 atoms, 1,080 k-points): 4.4 min on 4 vCPUs (Intel Xeon).", "r²SCAN single point (9 atoms, 480 k-points): 24 s on 16 vCPUs (Intel Xeon).", "Together these used 43 vCPU-minutes."]}}